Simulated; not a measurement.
{"material": "Sc3NiSi3", "space_group": "C2/m (12)", "method": "Plane-wave PAW DFT in our DFT code, on a perfect, fully ordered crystal, which may really be disordered, or stable only at another pressure or temperature. The main method, r²SCAN, relaxed it at 0 K within its space group, and searched its primitive cell for a lower electronic or magnetic state. Its Fermi surface is in r²SCAN, PBEsol, LAK (the meta-GGA of Lebeda, Aschebrock and Kümmel) and HSE06, all from that structure and any moments, with no further search. Spin–orbit coupling is left out unless it's named. The interpolated bands were cut into sheets at a row of energies, for a thermal mean at 295 K, and Chambers's formula was summed over the electrons' semiclassical orbits on them, without magnetic breakdown. Except in any section on phonons, the scattering isn't calculated. Every state is assumed to have either the same mean free path λ or the same relaxation time, whose size then cancels from the weak-field Hall coefficient. In PBEsol the sheets are the program's coarser ones, since the run with the usual ones failed. The Hall tensors for assumed scattering in PBEsol, at 295 K, and any bands' parts of them, come instead from further runs, in which our own code summed the weak-field limit of Chambers's formula over the sheets' triangles, with no orbits. Those sheets were cut at the usual accuracy.", "definitions": "The Hall tensor R is that of E = (R B) × J, and is negative for electrons. Its mean is a third of its trace. The Hall density is 1/|eR|, from that mean, and counts the carriers only for a single round pocket. ρλ is the resistivity times an equal path, and its mean is that of the mean conductivity. The Hall mobility is the size of the mean R over the mean resistivity, so in an anisotropic metal it mixes directions. It's left out where the anisotropy is extreme, or puts it above the mobility for every choice of axes. The ballistic conductance is per area of the named plane. x lies along a, y in the plane of a and b, and z at right angles to both.", "tests": "Our tests, as shares of a Hall tensor's largest component (or of 0.5e-10 m³/C, if that is more), for assumed scattering: in the main method, finer meshes and sheets moved about 4,000 metals' tensors at 0 K by a median 0.3%, about one in 100 by over 10%, and the worst by 56%. Our own sum over the triangles stands in for the orbits where the usual sheets failed, where ρλ differs over tenfold between directions, or where the tensors at 0 and 295 K lie very far apart. In PBEsol, VASP with BoltzTraP2 repeated 131 cells of up to 8 atoms within a median 2.5% for equal paths and 5% for equal times, though a tenth were over about 20% off, and the worst 73%. The finer settings moved the mean transverse magnetoresistance at 100 T nm by a median 0.3% of itself and up to 20%, where it's over 0.001%. HSE06's k-mesh is twice as coarse as the others', and neither it nor the phonons' meshes were tested.", "lab_check": "Our Hall coefficients missed their lab check, which was fixed beforehand for equal paths. In 15 nonmagnetic compounds at room temperature, two of them silicides and none an aluminide, the main method's differed from the measured ones by a median 59%, with one sign wrong, and 5 of 14 elements' signs were wrong too. For equal times the compounds' differed by 57%, with no sign wrong. With the phonons' own scattering they differed by 39%, with no sign wrong, in the 14 that gave a value. Most of the measurements are of films or were read off figures, and three doubtful ones were left out. Other studies of three of our worst misses, which we looked for only afterwards, differ from those used by up to tenfold and lie nearer to ours, so these figures may overstate our errors up to twofold.", "doubts": ["Some of these results are doubtful; see the notes after them."], "with_the_phonons'_scattering": "Its phonons weren't calculated, so its stability is unchecked too.", "Hall_coefficient_at_295_K_for_assumed_scattering_1e-10_m3_C": {"r²SCAN": {"equal_mean_free_paths": {"xx": 4.0, "xz": -3.79, "yy": 2.52, "zx": -2.59, "zz": 5.39, "mean": 3.97}, "equal_relaxation_times": {"xx": 4.12, "xz": -7.27, "yy": 1.75, "zx": -4.69, "zz": 6.11, "mean": 3.99}}, "PBEsol": {"equal_mean_free_paths": {"xx": 2.66, "xz": -3.25, "yy": 2.12, "zx": -2.07, "zz": 5.46, "mean": 3.42}, "equal_relaxation_times": {"xx": 2.79, "xz": -7.37, "yy": 1.51, "zx": -4.56, "zz": 6.33, "mean": 3.54}}, "LAK": {"equal_mean_free_paths": {"xx": 4.1, "xz": -3.6, "yy": 2.44, "zx": -2.49, "zz": 5.32, "mean": 3.95}, "equal_relaxation_times": {"xx": 4.25, "xz": -6.82, "yy": 1.77, "zx": -4.5, "zz": 5.72, "mean": 3.91}}, "HSE06": {"equal_mean_free_paths": {"xx": 4.81, "xz": -3.95, "yy": 3.54, "zx": -2.67, "zz": 5.54, "mean": 4.63}, "equal_relaxation_times": {"xx": 4.95, "xz": -5.99, "yy": 2.15, "zx": -3.93, "zz": 5.41, "mean": 4.17}}}, "its_mean_for_equal_paths": {"sign": "All 4 methods with a value have it positive, though they share that assumption.", "range_across_methods_1e-10_m3_C": 1.21, "as_percent_of_their_mean_size": 30.0}, "from_that_mean": {"r²SCAN": {"sign": "as of holes", "Hall_density_1e22_per_cm3": 1.57, "Hall_density_per_atom": 0.262, "Hall_mobility_for_each_nm_of_path_cm2_V_s": 1.62}, "PBEsol": {"sign": "as of holes", "Hall_density_1e22_per_cm3": 1.83, "Hall_density_per_atom": 0.304, "Hall_mobility_for_each_nm_of_path_cm2_V_s": 1.41}, "LAK": {"sign": "as of holes", "Hall_density_1e22_per_cm3": 1.58, "Hall_density_per_atom": 0.263, "Hall_mobility_for_each_nm_of_path_cm2_V_s": 1.61}, "HSE06": {"sign": "as of holes", "Hall_density_1e22_per_cm3": 1.35, "Hall_density_per_atom": 0.225, "Hall_mobility_for_each_nm_of_path_cm2_V_s": 1.86}}, "by_band_in_r²SCAN_for_equal_paths": {"about": "The bands near the Fermi level, upwards in energy, but for those with next to no part. Two that a screw axis sticks together on a face of the zone count as one.", "bands": [{"percent_of_the_conductivity": 2.5, "part_of_the_mean_Hall_coefficient_1e-10_m3_C": 1.42}, {"percent_of_the_conductivity": 23.0, "part_of_the_mean_Hall_coefficient_1e-10_m3_C": 2.44}, {"percent_of_the_conductivity": 28.6, "part_of_the_mean_Hall_coefficient_1e-10_m3_C": 0.988}, {"percent_of_the_conductivity": 45.8, "part_of_the_mean_Hall_coefficient_1e-10_m3_C": -0.875}]}, "magnetoresistance": {"about": "The rise of the resistivity in a field, in % and to no finer than 0.001, for equal paths. It depends only on the field times the path. A mean is over fields and currents along x, y and z. These values have no lab check.", "transverse_mean": {"r²SCAN": {"100 T nm": 1.9, "1000 T nm": 46.0}, "PBEsol": {"100 T nm": 2.1, "1000 T nm": 47.0}, "LAK": {"100 T nm": 1.9, "1000 T nm": 46.0}, "HSE06": {"100 T nm": 1.7, "1000 T nm": 44.0}}, "longitudinal_mean": {"r²SCAN": {"100 T nm": 1.1, "1000 T nm": 28.0}, "PBEsol": {"100 T nm": 1.2, "1000 T nm": 28.0}, "LAK": {"100 T nm": 1.1, "1000 T nm": 28.0}, "HSE06": {"100 T nm": 1.0, "1000 T nm": 26.0}}, "in_r²SCAN_at_100_T_nm": {"field along x": {"current along x": 0.82, "current along y": 2.0, "current along z": 2.4}, "field along y": {"current along x": 1.3, "current along y": 1.3, "current along z": 3.0}, "field along z": {"current along x": 0.97, "current along y": 1.8, "current along z": 1.3}}}, "Fermi_surface": {"r²SCAN": {"rho_lambda_1e-16_ohm_m2": {"xx": 19.4, "xz": 3.2, "yy": 31.7, "zx": 3.2, "zz": 26.7, "mean": 24.5}, "mean_speed_1e5_m_s": 3.07, "ballistic_conductance_1e15_S_m2": {"(001)": 0.303, "(100)": 0.336, "(010)": 0.264, "(110)": 0.275, "(101)": 0.293, "(011)": 0.266, "(111)": 0.269}}, "PBEsol": {"rho_lambda_1e-16_ohm_m2": {"xx": 18.9, "xz": 2.74, "yy": 31.6, "zx": 2.74, "zz": 26.1, "mean": 24.1}, "mean_speed_1e5_m_s": 2.83, "ballistic_conductance_1e15_S_m2": {"(001)": 0.306, "(100)": 0.343, "(010)": 0.265, "(110)": 0.278, "(101)": 0.3, "(011)": 0.269, "(111)": 0.274}}, "LAK": {"rho_lambda_1e-16_ohm_m2": {"xx": 19.5, "xz": 3.34, "yy": 31.7, "zx": 3.34, "zz": 26.6, "mean": 24.5}, "mean_speed_1e5_m_s": 3.14, "ballistic_conductance_1e15_S_m2": {"(001)": 0.304, "(100)": 0.334, "(010)": 0.264, "(110)": 0.275, "(101)": 0.291, "(011)": 0.266, "(111)": 0.269}}, "HSE06": {"rho_lambda_1e-16_ohm_m2": {"xx": 19.6, "xz": 3.87, "yy": 31.9, "zx": 3.87, "zz": 28.0, "mean": 24.9}, "mean_speed_1e5_m_s": 3.9, "ballistic_conductance_1e15_S_m2": {"(001)": 0.296, "(100)": 0.33, "(010)": 0.261, "(110)": 0.273, "(101)": 0.282, "(011)": 0.262, "(111)": 0.264}}}, "at_0_K": {"Hall_coefficient_1e-10_m3_C": {"r²SCAN": {"equal_mean_free_paths": {"xx": 6.12, "xz": -5.41, "yy": 3.54, "zx": -3.72, "zz": 7.09, "mean": 5.58}, "equal_relaxation_times": {"xx": 5.52, "xz": -8.01, "yy": 2.0, "zx": -5.28, "zz": 6.62, "mean": 4.72}}}, "largest_change_of_a_component_with_finer_meshes_and_sheets_in_r²SCAN": {"equal_mean_free_paths": {"1e-10_m3_C": 0.02, "percent_of_the_largest_component": 0.3}, "equal_relaxation_times": {"1e-10_m3_C": 0.018, "percent_of_the_largest_component": 0.2}}}, "copper_calculated_likewise": {"Hall_coefficient_at_295_K_1e-10_m3_C": {"with_the_phonons'_scattering": {"r²SCAN": -0.399, "PBEsol": -0.389, "RPBE": -0.477}, "equal_mean_free_paths": {"r²SCAN": -0.357, "PBEsol": -0.358, "LAK": -0.35, "HSE06": -0.375}, "equal_relaxation_times": {"r²SCAN": -0.452, "PBEsol": -0.453, "LAK": -0.444, "HSE06": -0.472}}, "transverse_magnetoresistance_at_100_T_nm_percent": {"r²SCAN": 0.027, "PBEsol": 0.027, "LAK": 0.027, "HSE06": 0.028}}, "structure_in_r²SCAN": {"conventional_cell": {"lengths_A": [9.7929, 3.9731, 12.7867], "angles_deg": [90.0, 110.31, 90.0]}, "primitive_vectors_A": [[4.8965, -1.9866, 0.0], [4.8965, 1.9866, 0.0], [-4.4393, 0.0, 11.9914]], "fractional_sites": [["Sc", 0.0262, 0.0262, 0.3795], ["Sc", 0.9738, 0.9738, 0.6205], ["Sc", 0.1004, 0.1004, 0.9209], ["Sc", 0.8996, 0.8996, 0.0791], ["Sc", 0.2431, 0.2431, 0.2267], ["Sc", 0.7569, 0.7569, 0.7733], ["Ni", 0.2557, 0.2557, 0.5952], ["Ni", 0.7443, 0.7443, 0.4048], ["Si", 0.3664, 0.3664, 0.4545], ["Si", 0.6336, 0.6336, 0.5455], ["Si", 0.3821, 0.3821, 0.9239], ["Si", 0.6179, 0.6179, 0.0761], ["Si", 0.4596, 0.4596, 0.7626], ["Si", 0.5404, 0.5404, 0.2374]]}, "notes_on_the_results": {"doubts": ["In HSE06 the program warned of a possible lower state, with a gap or unpaired spins, though true metals can get that warning too. None was searched for."]}, "run_times": ["r²SCAN relaxation of the crystal, with a search for lower electronic states, in our DFT code (14 atoms): 975 s on 32 vCPUs (AMD EPYC).", "r²SCAN Fermi sheets at 295 K, with their orbits in a magnetic field, in our DFT code (14 atoms): 1,636 s on 16 vCPUs (AMD EPYC 9755).", "r²SCAN Fermi sheets at 0 K, with their orbits in a magnetic field, in our DFT code, 2 runs (14 atoms): 55 to 116 s each on 16 vCPUs (AMD EPYC).", "PBEsol Fermi sheets at 295 K, with their orbits in a magnetic field, in our DFT code, in which at least one calculation stopped for want of memory: 166 s on 16 vCPUs (AMD EPYC).", "PBEsol Fermi sheets at 295 K, with their orbits in a magnetic field, in our DFT code (14 atoms): 53 s on 16 vCPUs (AMD EPYC).", "LAK Fermi sheets at 295 K, with their orbits in a magnetic field, in our DFT code (14 atoms): 364 s on 16 vCPUs (AMD EPYC).", "HSE06 Fermi sheets at 295 K, with their orbits in a magnetic field, in our DFT code (14 atoms): 403 s on 16 vCPUs (AMD EPYC 9R45).", "PBEsol Fermi sheets at 295 K, for the sum over their triangles, in our DFT code, 2 runs (14 atoms): 53 to 284 s each on 16 vCPUs (AMD EPYC)."]}